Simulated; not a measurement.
{"material": "SrZr₀.₅Sn₀.₅O₃/SrZrO₃ on PbSnO₃(001)", "family": "junctions of perovskite oxides", "design": {"substrate": "PbSnO3", "face": "001", "first": "SrZr0.5Sn0.5O3", "second": "SrZrO3"}, "junction": "SrZr₀.₅Sn₀.₅O₃/SrZrO₃ on PbSnO₃(001)", "structure": "perovskite", "substrate": "PbSnO₃", "face": "(001)", "method": {"program": "dft", "version": "0.2.0 for most permittivities and relaxations of superlattices", "settings": "PAW at 520 eV. Each layer is relaxed in r²SCAN as a strained bulk crystal. Its band edges are those of a dielectric-dependent hybrid, which is PBE0 with its share of exact exchange set once to the inverse of the layer's electronic permittivity in r²SCAN. r²SCAN adds the shifts from a finer k-mesh and from spin–orbit coupling. The potentials at the atoms of an r²SCAN superlattice line up the two layers, whose middles are held while the interfaces relax, and the barriers are the mean of its two interfaces'."}, "check_against_measurements": {"summary": "The barrier for holes was compared with five measured junctions (Schafranek et al., 2011; Treske et al., 2015; Baniecki et al., 2017; Kim et al., 2019; Hoffmann et al., 2026), which are too few for a verdict. Two of the five are photoemission values that their authors think 0.3 and 0.4 eV too small, and two more junctions were left out since laboratories disagree. Its mean error was 0.58 eV in a value, more than the measured values' mean size of 0.34 eV, and 0.43 eV in a change between two junctions, which beats predicting no change (0.73 eV) only through one of the five. Two barriers calculated as 1.1 eV were measured as 0.16 and 0.30 eV, and one calculated as −0.54 eV as 0.15 eV. HSE06, which hadn't been chosen beforehand, did better on the same five, with 0.37 eV in a value and 0.16 eV in a change. The barrier for electrons did worse than predicting no change, with a mean error of 1.2 eV on six junctions, whose values were derived from valence offsets and gaps, or from tunnelling fits that their authors call underestimates (Kim et al., 2017 and 2019; Cho et al., 2021). Alloys and the gaps are unchecked.", "properties": {"barrier for holes": {"bar": "missed, with too few cases, an error in a change of 0.43 eV, against a bar of 0.35 and 0.73 for predicting no change, and an error in a value of 0.58 eV, against a bar of 0.17", "least_change_taken_as_resolved": "0.75 eV"}}, "failed": {"barrier for electrons": "an error in a change of 0.83 eV, against a bar of 0.13 and 0.27 for predicting no change"}}, "warnings": "An alloy is one small ordered cell, the interfaces are undoped, and the atoms don't vibrate. Whether a layer could be grown, or would relax its strain, separate or take another structure, is untested. Each bulk layer keeps a centre of inversion, so a ferroelectric is calculated unpolarised. The superlattice's free planes can polarise. In five junctions with a titanate, barring their moves in the plane changed the r²SCAN line-up by up to 0.05 eV. Relaxed in the DFT code's r²SCAN, eleven alloys' lattice constants lay from 0.1% below to 0.8% above the interpolated ones, so an alloy's strains can be out by that much. Two B cations in equal amounts are in rock-salt order, whose gap may be far from a random alloy's. The layers share an AO plane at one interface and a BO₂ plane at the other, and the barriers are the mean of the two. Those planes leave no charge even where the cations' valences differ, so any electron gas is left out.", "definitions": "The barrier for electrons is the second layer's conduction edge less the first's, and that for holes is the first's valence edge less the second's. Of the four methods, the last is the result, and the only one that the check against measurements speaks of. The substrate only sets the lattice in the plane. Strain is positive under tension, against a lattice that in an alloy is interpolated linearly between calculated ones.", "barriers_from_the_first_layer_into_the_second_eV": {"r²SCAN": {"electrons": -0.606, "holes": -0.018}, "HSE06": {"electrons": -0.613, "holes": -0.061}, "dielectric-dependent hybrid": {"electrons": -0.663, "holes": -0.144}, "that hybrid with spin–orbit coupling": {"electrons": -0.671, "holes": -0.144}}, "calculated_alignment": "straddling (type I)", "layers": [{"material": "SrZr₀.₅Sn₀.₅O₃", "is_an_ordered_model_of_an_alloy": true, "strains_along_the_cell_vectors_in_the_plane_percent": [-0.16, -0.16], "principal_strains_in_the_plane_percent": [-0.16, -0.16], "strain_along_the_growth_percent": 0.06, "mean_bonds_A": {"Zr–O": 2.088, "Sn–O": 2.061}, "mean_B_O_B_angles_degrees": {"in the plane": 158.3, "across the plane": 158.2}, "electronic_permittivity_r2scan": 4.01, "share_of_exact_exchange": 0.249, "orbitals_of_the_edges_r2scan": {"valence": {"O 2p": 0.987}, "conduction": {"O 2s": 0.121, "O 2p": 0.113, "Zr 5s": 0.012, "Zr 4d": 0.431, "Sn 5s": 0.319}}, "gap_eV": {"r²SCAN": 4.904, "HSE06": 5.972, "dielectric-dependent hybrid": 6.725, "that hybrid with spin–orbit coupling": 6.728}, "structure_before_relaxing_A": {"symbols": ["O", "O", "O", "O", "O", "O", "O", "O", "O", "O", "O", "O", "Zr", "Sn", "Sn", "Zr", "Sr", "Sr", "Sr", "Sr"], "cell": [[5.759, 0.0, 0.0], [0.0, 5.759, 0.0], [0.0, 0.0, 8.164646]], "positions": [[1.295775, 1.583725, -0.204121], [4.175275, 1.295775, 0.204121], [1.583725, 4.463225, -0.204121], [4.463225, 4.175275, 0.204121], [0.287944, 0.0, 2.041162], [2.591556, 2.8795, 2.041162], [1.295775, 1.583725, 4.286444], [4.175275, 1.295775, 3.878202], [1.583725, 4.463225, 4.286444], [4.463225, 4.175275, 3.878202], [-0.287944, 0.0, 6.123485], [3.167444, 2.8795, 6.123485], [0.0, 0.0, 0.0], [2.8795, 2.8795, 0.0], [0.0, 0.0, 4.082323], [2.8795, 2.8795, 4.082323], [2.8795, 0.0, 2.041162], [0.0, 2.8795, 2.041162], [2.8795, 0.0, 6.123485], [0.0, 2.8795, 6.123485]]}, "structure_after_relaxing_A": {"symbols": ["O", "O", "O", "O", "O", "O", "O", "O", "O", "O", "O", "O", "Zr", "Sn", "Sn", "Zr", "Sr", "Sr", "Sr", "Sr"], "cell": [[5.759, 0.0, 0.0], [0.0, 5.759, 0.0], [-0.006249, 0.0, 8.161552]], "positions": [[1.257934, 1.634834, 7.872719], [4.120504, 1.261167, 0.284623], [1.632247, 4.497833, 7.876929], [4.494817, 4.124166, 0.288833], [0.383107, 0.078536, 2.053737], [2.493268, 2.958036, 2.027039], [1.237879, 1.618333, 4.365399], [4.140558, 1.244666, 3.791943], [1.612192, 4.514334, 4.369609], [4.514871, 4.140667, 3.796153], [5.369643, -0.078536, 6.107815], [3.259482, 2.800964, 6.134513], [0.0, 0.0, 0.0], [2.8795, 2.8795, -0.0], [-0.003125, 0.0, 4.080776], [2.876375, 2.8795, 4.080776], [2.90828, -0.147062, 2.036235], [-0.031905, 2.732438, 2.044541], [2.84447, 0.147062, 6.125317], [0.025655, 3.026562, 6.117011]]}}, {"material": "SrZrO₃", "is_an_ordered_model_of_an_alloy": false, "strains_along_the_cell_vectors_in_the_plane_percent": [-0.91, -0.91], "principal_strains_in_the_plane_percent": [-0.91, -0.91], "strain_along_the_growth_percent": 0.56, "mean_bonds_A": {"Zr–O": 2.094}, "mean_B_O_B_angles_degrees": {"in the plane": 154.9, "across the plane": 156.9}, "electronic_permittivity_r2scan": 4.25, "share_of_exact_exchange": 0.235, "orbitals_of_the_edges_r2scan": {"valence": {"O 2p": 0.978, "Sr 5s": 0.009}, "conduction": {"O 2p": 0.026, "Zr 4d": 0.974}}, "gap_eV": {"r²SCAN": 4.28, "HSE06": 5.298, "dielectric-dependent hybrid": 5.919, "that hybrid with spin–orbit coupling": 5.913}, "structure_before_relaxing_A": {"symbols": ["O", "O", "O", "O", "O", "O", "O", "O", "O", "O", "O", "O", "Zr", "Zr", "Zr", "Zr", "Sr", "Sr", "Sr", "Sr"], "cell": [[5.759, 0.0, 0.0], [0.0, 5.759, 0.0], [0.0, 0.0, 8.265306]], "positions": [[1.295775, 1.583725, -0.206618], [4.175275, 1.295775, 0.206618], [1.583725, 4.463225, -0.206618], [4.463225, 4.175275, 0.206618], [0.287971, 0.0, 2.066326], [2.591529, 2.8795, 2.066326], [1.295775, 1.583725, 4.339271], [4.175275, 1.295775, 3.926035], [1.583725, 4.463225, 4.339271], [4.463225, 4.175275, 3.926035], [-0.287971, 0.0, 6.198979], [3.167471, 2.8795, 6.198979], [0.0, 0.0, 0.0], [2.8795, 2.8795, 0.0], [0.0, 0.0, 4.132653], [2.8795, 2.8795, 4.132653], [2.8795, 0.0, 2.066326], [0.0, 2.8795, 2.066326], [2.8795, 0.0, 6.198979], [0.0, 2.8795, 6.198979]]}, "structure_after_relaxing_A": {"symbols": ["O", "O", "O", "O", "O", "O", "O", "O", "O", "O", "O", "O", "Zr", "Zr", "Zr", "Zr", "Sr", "Sr", "Sr", "Sr"], "cell": [[5.759, 0.0, 0.0], [0.0, 5.759, 0.0], [0.0, 0.0, 8.266003]], "positions": [[1.207843, 1.672289, 7.954002], [4.087343, 1.207211, 0.312002], [1.671657, 4.551789, 7.954002], [4.551157, 4.086711, 0.312002], [0.409697, 0.100112, 2.066501], [2.469803, 2.979612, 2.066501], [1.207843, 1.672289, 4.445003], [4.087343, 1.207211, 3.821], [1.671657, 4.551789, 4.445003], [4.551157, 4.086711, 3.821], [5.349303, -0.100112, 6.199502], [3.289197, 2.779388, 6.199502], [0.0, -0.0, 0.0], [2.8795, 2.8795, 0.0], [0.0, -0.0, 4.133002], [2.8795, 2.8795, 4.133002], [2.910778, -0.17037, 2.066501], [-0.031278, 2.70913, 2.066501], [2.848222, 0.17037, 6.199502], [0.031278, 3.04987, 6.199502]]}}], "superlattice": {"thicknesses_A": {"SrZr₀.₅Sn₀.₅O₃": 22.4, "SrZrO₃": 26.9}, "atoms_held": [1, 3, 6, 8, 11, 14, 17, 20, 23, 26, 29, 31, 34, 36, 39, 42, 45, 48, 51, 53, 56, 59, 63, 66, 70, 73, 76, 79, 82, 85, 89, 92, 95, 98, 102, 105, 108, 111, 115, 118], "structure_before_relaxing_A": {"symbols": ["O", "O", "O", "O", "O", "O", "O", "O", "O", "O", "O", "O", "O", "O", "O", "O", "O", "O", "O", "O", "O", "O", "O", "O", "O", "O", "O", "O", "O", "O", "O", "O", "O", "Zr", "Zr", "Zr", "Sn", "Sn", "Sn", "Sn", "Sn", "Zr", "Zr", "Zr", "Sr", "Sr", "Sr", "Sr", "Sr", "Sr", "Sr", "Sr", "Sr", "Sr", "Sr", "O", "O", "O", "O", "O", "O", "O", "O", "O", "O", "O", "O", "O", "O", "O", "O", "O", "O", "O", "O", "O", "O", "O", "O", "O", "O", "O", "O", "O", "O", "O", "O", "O", "O", "O", "O", "O", "O", "O", "Zr", "Zr", "Zr", "Zr", "Zr", "Zr", "Zr", "Zr", "Zr", "Zr", "Zr", "Zr", "Zr", "Sr", "Sr", "Sr", "Sr", "Sr", "Sr", "Sr", "Sr", "Sr", "Sr", "Sr", "Sr", "Sr"], "cell": [[5.759, 0.0, 0.0], [0.0, 5.759, 0.0], [-0.017185, 0.0, 49.308778]], "positions": [[1.246999, 1.634834, 49.019945], [1.257934, 1.634834, 7.872719], [1.251685, 1.634834, 16.034271], [4.114255, 1.261167, 8.446175], [4.108006, 1.261167, 16.607727], [1.621312, 4.497833, 49.024155], [1.632247, 4.497833, 7.876929], [1.625998, 4.497833, 16.038481], [4.488568, 4.124166, 8.450385], [4.482319, 4.124166, 16.611937], [0.383107, 0.078536, 2.053737], [0.376858, 0.078536, 10.215289], [0.370609, 0.078536, 18.376841], [2.493268, 2.958036, 2.027039], [2.487019, 2.958036, 10.188591], [2.48077, 2.958036, 18.350143], [1.237879, 1.618333, 4.365399], [1.23163, 1.618333, 12.526951], [1.225381, 1.618333, 20.688503], [4.140558, 1.244666, 3.791943], [4.134309, 1.244666, 11.953495], [4.12806, 1.244666, 20.115047], [1.612192, 4.514334, 4.369609], [1.605943, 4.514334, 12.531161], [1.599694, 4.514334, 20.692713], [4.514871, 4.140667, 3.796153], [4.508622, 4.140667, 11.957705], [4.502373, 4.140667, 20.119257], [5.369643, 5.680464, 6.107815], [5.363394, 5.680464, 14.269367], [3.259482, 2.800964, 6.134513], [3.253233, 2.800964, 14.296065], [3.246984, 2.800964, 22.457617], [0.0, 0.0, 0.0], [5.752751, 0.0, 8.161552], [5.746502, 0.0, 16.323104], [2.873251, 2.8795, 8.161552], [2.867002, 2.8795, 16.323104], [5.755875, 0.0, 4.080776], [5.749626, 0.0, 12.242328], [5.743377, 0.0, 20.40388], [2.876375, 2.8795, 4.080776], [2.870126, 2.8795, 12.242328], [2.863877, 2.8795, 20.40388], [2.90828, 5.611938, 2.036235], [2.902031, 5.611938, 10.197787], [2.895782, 5.611938, 18.359339], [5.727095, 2.732438, 2.044541], [5.720846, 2.732438, 10.206093], [5.714597, 2.732438, 18.367645], [2.84447, 0.147062, 6.125317], [2.838221, 0.147062, 14.286869], [0.025655, 3.026562, 6.117011], [0.019406, 3.026562, 14.278563], [0.013157, 3.026562, 22.440115], [1.190658, 1.672289, 24.198768], [1.190658, 1.672289, 32.464771], [1.190658, 1.672289, 40.730774], [4.070158, 1.207211, 24.822771], [4.070158, 1.207211, 33.088774], [4.070158, 1.207211, 41.354777], [4.087343, 1.207211, 0.312002], [1.654472, 4.551789, 24.198768], [1.654472, 4.551789, 32.464771], [1.654472, 4.551789, 40.730774], [4.533972, 4.086711, 24.822771], [4.533972, 4.086711, 33.088774], [4.533972, 4.086711, 41.354777], [4.551157, 4.086711, 0.312002], [0.392512, 0.100112, 26.57727], [0.392512, 0.100112, 34.843273], [0.392512, 0.100112, 43.109276], [2.452618, 2.979612, 26.57727], [2.452618, 2.979612, 34.843273], [2.452618, 2.979612, 43.109276], [1.190658, 1.672289, 28.955772], [1.190658, 1.672289, 37.221775], [1.190658, 1.672289, 45.487778], [4.070158, 1.207211, 28.331769], [4.070158, 1.207211, 36.597772], [4.070158, 1.207211, 44.863775], [1.654472, 4.551789, 28.955772], [1.654472, 4.551789, 37.221775], [1.654472, 4.551789, 45.487778], [4.533972, 4.086711, 28.331769], [4.533972, 4.086711, 36.597772], [4.533972, 4.086711, 44.863775], [5.332118, 5.658888, 22.444268], [5.332118, 5.658888, 30.710271], [5.332118, 5.658888, 38.976274], [5.332118, 5.658888, 47.242277], [3.272012, 2.779388, 30.710271], [3.272012, 2.779388, 38.976274], [3.272012, 2.779388, 47.242277], [5.741815, 0.0, 24.510769], [5.741815, 0.0, 32.776772], [5.741815, 0.0, 41.042775], [2.862315, 2.8795, 24.510769], [2.862315, 2.8795, 32.776772], [2.862315, 2.8795, 41.042775], [2.8795, 2.8795, -0.0], [5.741815, 0.0, 28.643771], [5.741815, 0.0, 36.909774], [5.741815, 0.0, 45.175777], [2.862315, 2.8795, 28.643771], [2.862315, 2.8795, 36.909774], [2.862315, 2.8795, 45.175777], [2.893593, 5.58863, 26.57727], [2.893593, 5.58863, 34.843273], [2.893593, 5.58863, 43.109276], [5.710537, 2.70913, 26.57727], [5.710537, 2.70913, 34.843273], [5.710537, 2.70913, 43.109276], [2.831037, 0.17037, 22.444268], [2.831037, 0.17037, 30.710271], [2.831037, 0.17037, 38.976274], [2.831037, 0.17037, 47.242277], [0.014093, 3.04987, 30.710271], [0.014093, 3.04987, 38.976274], [0.014093, 3.04987, 47.242277]]}, "structure_after_relaxing_A": {"symbols": ["O", "O", "O", "O", "O", "O", "O", "O", "O", "O", "O", "O", "O", "O", "O", "O", "O", "O", "O", "O", "O", "O", "O", "O", "O", "O", "O", "O", "O", "O", "O", "O", "O", "Zr", "Zr", "Zr", "Sn", "Sn", "Sn", "Sn", "Sn", "Zr", "Zr", "Zr", "Sr", "Sr", "Sr", "Sr", "Sr", "Sr", "Sr", "Sr", "Sr", "Sr", "Sr", "O", "O", "O", "O", "O", "O", "O", "O", "O", "O", "O", "O", "O", "O", "O", "O", "O", "O", "O", "O", "O", "O", "O", "O", "O", "O", "O", "O", "O", "O", "O", "O", "O", "O", "O", "O", "O", "O", "O", "Zr", "Zr", "Zr", "Zr", "Zr", "Zr", "Zr", "Zr", "Zr", "Zr", "Zr", "Zr", "Zr", "Sr", "Sr", "Sr", "Sr", "Sr", "Sr", "Sr", "Sr", "Sr", "Sr", "Sr", "Sr", "Sr"], "cell": [[5.759, 0.0, 0.0], [0.0, 5.759, 0.0], [-0.017185, 0.0, 49.308778]], "positions": [[1.190731, 1.672756, 48.989753], [1.257934, 1.634834, 7.872719], [1.251527, 1.633794, 16.032698], [4.114255, 1.261167, 8.446175], [4.108756, 1.261384, 16.607639], [1.659165, 4.556467, 48.985444], [1.632247, 4.497833, 7.876929], [1.625551, 4.497719, 16.0368], [4.488568, 4.124166, 8.450385], [4.48168, 4.124403, 16.612331], [0.398327, 0.087537, 2.053276], [0.376858, 0.078536, 10.215289], [0.372556, 0.076909, 18.379852], [2.482195, 2.974948, 2.03978], [2.487019, 2.958036, 10.188591], [2.476663, 2.957136, 18.345932], [1.245192, 1.615007, 4.374887], [1.23163, 1.618333, 12.526951], [1.227838, 1.613865, 20.698277], [4.148471, 1.253975, 3.788887], [4.134309, 1.244666, 11.953495], [4.129495, 1.246087, 20.106459], [1.609706, 4.513195, 4.384633], [1.605943, 4.514334, 12.531161], [1.59295, 4.507687, 20.701233], [4.511135, 4.148242, 3.791528], [4.508622, 4.140667, 11.957705], [4.496121, 4.144818, 20.11613], [5.366623, 5.682205, 6.107871], [5.363394, 5.680464, 14.269367], [3.264837, 2.802046, 6.141073], [3.253233, 2.800964, 14.296065], [3.256601, 2.786168, 22.453241], [-0.003249, 0.003789, -0.012293], [5.752751, 0.0, 8.161552], [5.747064, -0.000421, 16.324309], [2.873251, 2.8795, 8.161552], [2.866311, 2.879063, 16.321793], [5.759287, 0.000965, 4.081118], [5.749626, 0.0, 12.242328], [5.740492, 0.001082, 20.409744], [2.876787, 2.882016, 4.089665], [2.870126, 2.8795, 12.242328], [2.863913, 2.878933, 20.400649], [2.911155, 5.607945, 2.056445], [2.902031, 5.611938, 10.197787], [2.896401, 5.611211, 18.356012], [5.732809, 2.721549, 2.059867], [5.720846, 2.732438, 10.206093], [5.712441, 2.732303, 18.366225], [2.845196, 0.148601, 6.132043], [2.838221, 0.147062, 14.286869], [0.027452, 3.027857, 6.121905], [0.019406, 3.026562, 14.278563], [0.008375, 3.041307, 22.434591], [1.180776, 1.683089, 24.210723], [1.190658, 1.672289, 32.464771], [1.191227, 1.672701, 40.726989], [4.063663, 1.202459, 24.817566], [4.070158, 1.207211, 33.088774], [4.071167, 1.20953, 41.352713], [4.081635, 1.201432, 0.285844], [1.661233, 4.56031, 24.211171], [1.654472, 4.551789, 32.464771], [1.653779, 4.552464, 40.72681], [4.537333, 4.084676, 24.812455], [4.533972, 4.086711, 33.088774], [4.532911, 4.088994, 41.352754], [4.56145, 4.077202, 0.28525], [0.387374, 0.100321, 26.573153], [0.392512, 0.100112, 34.843273], [0.395137, 0.102739, 43.104274], [2.454948, 2.980895, 26.580585], [2.452618, 2.979612, 34.843273], [2.44909, 2.982406, 43.10253], [1.190301, 1.67283, 28.954306], [1.190658, 1.672289, 37.221775], [1.191644, 1.673415, 45.480998], [4.06913, 1.206755, 28.332643], [4.070158, 1.207211, 36.597772], [4.072033, 1.211715, 44.853068], [1.654809, 4.553154, 28.954629], [1.654472, 4.551789, 37.221775], [1.652099, 4.552741, 45.480747], [4.5354, 4.086072, 28.332429], [4.533972, 4.086711, 36.597772], [4.531215, 4.092017, 44.853655], [5.344691, 5.673249, 22.440621], [5.332422, 5.659301, 30.709405], [5.332118, 5.658888, 38.976274], [5.333551, 5.661721, 47.234998], [3.27218, 2.779702, 30.710746], [3.272012, 2.779388, 38.976274], [3.272989, 2.780712, 47.2272], [5.74329, 0.000687, 24.50812], [5.741815, 0.0, 32.776772], [5.742194, 0.000986, 41.040285], [2.859015, 2.877663, 24.517019], [2.862315, 2.8795, 32.776772], [2.861842, 2.880519, 41.03976], [2.882684, 2.885981, -0.021298], [5.740966, 0.000808, 28.643125], [5.741815, 0.0, 36.909774], [5.741968, 0.002809, 45.167834], [2.863138, 2.880273, 28.645382], [2.862315, 2.8795, 36.909774], [2.861126, 2.882456, 45.165495], [2.891942, 5.588835, 26.575658], [2.893593, 5.58863, 34.843273], [2.894382, 5.590032, 43.103796], [5.711264, 2.710488, 26.574142], [5.710537, 2.70913, 34.843273], [5.70904, 2.710394, 43.104255], [2.828756, 0.155009, 22.437938], [2.830648, 0.170897, 30.710041], [2.831037, 0.17037, 38.976274], [2.829952, 0.175955, 47.233142], [0.014728, 3.05051, 30.709717], [0.014093, 3.04987, 38.976274], [0.013599, 3.053571, 47.234847]]}}, "run_times": ["r²SCAN relaxation of a strained layer in the DFT code, 4 runs (20 atoms): 26 to 54 s each on 16 vCPUs (AMD EPYC, Intel Xeon).", "r²SCAN bands and permittivity of a strained layer in the DFT code, 2 runs (20 atoms): 68 to 194 s each on 16 vCPUs (AMD EPYC, Intel Xeon).", "r²SCAN, HSE06, dielectric-dependent hybrid and spin–orbit levels of a strained layer in the DFT code, 2 runs (20 atoms): 124 to 270 s each on 16 vCPUs (AMD EPYC, Intel Xeon).", "r²SCAN relaxation of the superlattice (120 atoms): 199 s on 16 vCPUs (Intel Xeon)."]}